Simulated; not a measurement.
{"formula": "La2YCuTe5", "space_group": "Cmc2_1", "property": "spin–orbit splittings at the band edges", "method": {"name": "r²SCAN with spin–orbit coupling", "program": "dft", "known_error": "In our tests on 11 semiconductors with no atom heavier than tellurium, r²SCAN's split-off energies were typically 5% under the measured ones (in Carrier and Wei, arXiv:cond-mat/0403409), while its gaps are usually too narrow, and its spin splittings have had only one test against measurement (Sakano et al., arXiv:1205.3005)."}, "notes": ["The bands, and so the gap, were made self-consistent with spin–orbit coupling, with no atom moved.", "Coordinates of k are in the reciprocal axes of the conventional cell.", "The remaining notes are on the crystal's structure and ground state.", "r²SCAN+rVV10 puts Cu's and Ag's filled d levels too high, so such a compound's gap is typically 0.6 to 1.1 eV too narrow, and can close."], "caution": "Some of these results are doubtful; see the notes after them.", "values": {"r²SCAN_gap_without_the_coupling_eV": 0.35, "r²SCAN_gap_with_the_coupling_eV": 0.25, "valence_top_at": "near k = (0.01, 0, 0)", "conduction_bottom_at": "near k = (0, 0.04, 0)", "valence_spin_splitting_meV": 7, "valence_spin_splitting_coefficient_α_eV_Å": 0.36, "conduction_spin_splitting_meV": 5, "conduction_spin_splitting_coefficient_α_eV_Å": 0.18}, "structure": {"cell": {"a": 4.364, "b": 19.032, "c": 13.041}, "sites": [["La", "4a", 0, 0.1103, 0], ["La", "4a", 0, 0.1226, 0.3766], ["Y", "4a", 0, 0.1909, 0.6762], ["Cu", "4a", 0, 0.4302, 0.2337], ["Te", "4a", 0, 0.0402, 0.6321], ["Te", "4a", 0, 0.289, 0.015], ["Te", "4a", 0, 0.3107, 0.3398], ["Te", "4a", 0, 0.3543, 0.6855], ["Te", "4a", 0, 0.4999, 0.4051]], "relaxed_in": "r²SCAN+rVV10", "starting_structure": "a calculated one from the Alexandria database"}, "ground_state": {"method": "r²SCAN+rVV10", "program": "dft", "energy_above_hull_meV_per_atom": 11, "magnetic_order": "none"}, "notes_on_the_results": {"notes": ["r²SCAN's gap with the coupling, 0.25 eV, is well under HSE06's with spin–orbit coupling, 0.53, which can make the spin splittings many times too large.", "Without the coupling, the valence edge at Γ has three levels within 292 meV. With it, the second pair of levels there lies 267 meV lower than the first, and the third 598 meV lower. The closest fit to one threefold level has a split-off energy of 411 meV. That doesn't count as a value, since without the coupling another level lies only 252 meV beyond them, and may be among those pairs.", "Without the coupling, the conduction edge isn't a threefold level that lies clear of the other bands, so it gets no split-off energy.", "Spins at the valence edge: the band's two branches lie 7.2 meV apart. The edge lies 0.010 Å⁻¹ from Γ, where time reversal makes them meet, and 2.0 meV higher than the band there. Near Γ they part by 2αk, with a linear coefficient α of 0.36 eV Å along [1 0 0], 0.08 along [0 1 0], and next to nothing at right angles to both. The spins keep mostly to one axis, along [0 1 0]. Their component along it makes up 96% of their squared length, with each direction of k weighted by its splitting squared. Rashba's pattern makes up 70% of the spins' squared length, with the same weights.", "Spins at the conduction edge: the band's two branches lie 4.9 meV apart. The edge lies 0.014 Å⁻¹ from Γ, where time reversal makes them meet, and under 1 meV lower than the band there. Near Γ they part by 2αk, with a linear coefficient α of 0.18 eV Å along [0 1 0] and next to nothing across it. The spins keep mostly to one axis, along [1 0 0]. Their component along it makes up 99% of their squared length, with each direction of k weighted by its splitting squared. Rashba's pattern makes up 42% of the spins' squared length, with the same weights.", "The remaining notes are on the crystal's structure and ground state.", "The ground state's band edges weren't searched for again with spin–orbit coupling, so its gap with that may be too wide."]}, "run_times": {"this_property": ["r²SCAN single point, 2 runs (18 atoms): 25 s (20 k-points) and 56 s (80 k-points) on 4 vCPUs (AMD EPYC).", "r²SCAN single point with band energies, 2 runs (18 atoms, 80 k-points): 19 s (bands at 4 k-points) and 49 s (bands at 50 k-points) on 16 vCPUs.", "r²SCAN+SOC single point with band energies (18 atoms, 24 k-points, with a search for the band edges over many further k-points): 98 s on 16 vCPUs (AMD EPYC).", "Together these used 50 vCPU-minutes."]}}